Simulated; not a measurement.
{"formula": "LaPd5Ge2", "space_group": "Immm", "property": "optical response and colour of a metal", "method": {"name": "r²SCAN", "program": "dft", "known_error": "In our tests on 21 metals, its reflectance near 633 nm missed the measured one by 4 percentage points in the median, but by 19 to 28 in copper, TiN and AuAl₂, and in an earlier test by 38 in VN."}, "notes": ["The spectrum is that of independent particles, without local fields or spin–orbit coupling. The free electrons' damping isn't calculated, but taken as 0.1 eV. The transitions between bands are smeared by 0.1 eV, and their lifetimes, which would smooth peaks and dips, are left out.", "A reflectance is a flat surface's at normal incidence, and the colour is that of its mirror reflection in daylight. They and ε are means over polarisations. The film is free-standing and has that mean ε, and the sunlight is AM1.5G. The sphere is far smaller than the wavelength, and a value for a range is a mean over photon energy.", "r²SCAN misplaces the f levels of La, so the transitions from or to them are unreliable.", "The lowest plasmon is taken as the first energy at which ε₁ rises through zero with an ε₂ under 2, or under 5 if that zero is sharp. The strongest peak of energy loss can lie far higher. Over 8 eV ε₁ often grazes zero, so the plasmon can be many eV wide, and another zero could have counted. Its energy hasn't been tested against measurement."], "structure": {"cell": {"a": 3.995, "b": 7.178, "c": 9.877}, "sites": [["La", "2a", 0, 0, 0], ["Pd", "2d", 0.5, 0, 0.5], ["Pd", "8l", 0, 0.1932, 0.3521], ["Ge", "4j", 0.5, 0, 0.254]], "relaxed_in": "r²SCAN", "starting_structure": "a calculated one from the Alexandria database"}, "values": {"unscreened_plasma_energy_of_free_electrons_eV": 3.42, "least_unscreened_plasma_energy_over_polarisations_eV": 3.02, "polarisation_of_plasmon_and_onset": "along a", "lowest_plasmon_eV": 12.8, "interband_onset_eV": null, "reflectance_percent": {"450 nm": 51, "550 nm": 54, "633 nm": 59, "650 nm": 59}, "permittivity_at_633_nm": {"ε1": -4.8, "ε2": 19}, "interband_ε2": {"0.5 eV": 67, "0.75 eV": 48, "1 eV": 37, "1.25 eV": 31, "1.5 eV": 24, "2 eV": 19, "3 eV": 10, "5 eV": 6.3}, "plasmonic_quality_−ε1/ε2_at_633_nm": 0.25, "colour_CIELAB": {"L*": 79, "a*": 2, "b*": 4, "C*": 4}, "sunlight_absorbed_by_an_opaque_piece_percent": 40, "daylight_through_a_10_nm_film_percent": 27, "width_of_hyperbolic_range_eV": 0.0, "absorption_of_a_small_sphere_in_water_um2_per_um3": {"400 to 700 nm": 19, "700 to 1350 nm": 5.1}, "mean_interband_ε2_from_800_to_2500_nm": 39}, "ground_state": {"method": "r²SCAN", "program": "dft", "energy_above_hull_meV_per_atom": 29, "magnetic_order": "none"}, "notes_on_the_results": {"notes": ["The free electrons' plasma energy is 3.42 eV (3.6 along a, 3.6 along b and 3.0 along c). The plasmon is given for light polarised along a, where the crystal conducts best. That polarisation's ε₁ first rises through zero at 1.45 eV, but with an ε₂ of 21 that is too damped to count as a plasmon. The lowest zero that is sharp, or has little loss, is the plasmon at 12.80 eV.", "For light polarised along a, the ε₂ of the transitions between bands is already over 1 at 0.3 eV, the lowest energy that is looked at, so no onset is given. A clear window, in which it stays under 1 just above the plasmon, is looked for only where the plasmon lies under 5 eV.", "At 633 nm, depending on the polarisation, it reflects 55% along a, 60% along b and 61% along c, a contrast of 6 points.", "The absorption of a small sphere of it in water has no strong, clear peak between 0.5 and 5 eV, but rises to 71 μm² per μm³ by 5 eV. The sphere's plasmon needs ε₁ near −3.5 and a small ε₂.", "From 5.17 eV to 6.57 eV, ε₁ is negative for one polarisation and positive for another, and that is the widest of several such stretches. But to count as hyperbolic it has to be larger in size than ε₂ in both, and no such range is 0.05 eV wide. Within that stretch it comes nearest at 5.56 eV, where ε is −0.19 + 4.0i along a, 0.69 + 6.0i along b and −0.88 + 5.6i along c."]}, "run_times": {"this_property": ["r²SCAN single point with independent-particle optics (8 atoms, 540 k-points, 80 empty bands, k·p interpolation between the k-points): 49 min on 4 vCPUs (AMD EPYC)."]}}